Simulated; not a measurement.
{"formula": "AuIn2", "space_group": "P2_1/m", "property": "Bader charges", "method": {"name": "r²SCAN, with Bader's analysis of the density", "program": "our DFT code", "known_error": "In our tests on over 100 crystals, our DFT code's and VASP's mean charges of an element differed by 0.01 e in the median, and by about 0.3 e at most, in perchlorates, where our DFT code's match a calculation with all the electrons."}, "notes": ["A Bader charge is not an oxidation state: in a salt it's usually smaller, and in an alloy it also counts how the atoms share the space.", "Our own script averages the atoms' charges, and gives any maximum of the density on a bond between two like atoms of a non-metal or metalloid to those atoms.", "Electrons between the atoms, as in an electride, count as an atom's unless the density has a maximum there.", "The values leave out spin–orbit coupling."], "values": {"mean_charges_e": {"Au": -1.01, "In": 0.5}, "mean_basin_volumes_Å3": {"Au": 25.4, "In": 21.0}}, "structure": {"cell": {"a": 7.524, "b": 4.17, "c": 8.597, "beta": 90.58}, "sites": [["Au", "2e", 0.254, 0.25, 0.3656], ["Au", "2e", 0.7583, 0.25, 0.132], ["In", "2e", 0.3668, 0.25, 0.0629], ["In", "2e", 0.4577, 0.25, 0.6623], ["In", "2e", 0.8646, 0.25, 0.4382], ["In", "2e", 0.9571, 0.25, 0.8383]], "relaxed_in": "r²SCAN", "starting_structure": "a calculated one from the Materials Cloud three-dimensional crystals database, as copied in the data set Massive Atomic Diversity"}, "ground_state": {"method": "r²SCAN", "program": "our DFT code", "energy_above_hull_meV_per_atom": 114, "magnetic_order": "none"}, "notes_on_the_results": {"notes": ["The remaining notes are on the crystal's structure and ground state.", "The crystal lies 114 meV per atom above another structure of this formula, a measured one (COD 9009001) in space group Fm-3m."]}, "run_times": {"this_property": ["Our DFT code, r²SCAN single point with Bader charges (12 atoms, 336 k-points): 27 s on 16 vCPUs (AMD EPYC)."]}}